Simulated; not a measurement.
{"formula": "V4MnFe", "space_group": "C2/m", "property": "magnetocrystalline anisotropy and orbital moments", "method": {"name": "r²SCAN with spin–orbit coupling, in the projected form, by second variation, summed by tetrahedra, without the spins' canting", "program": "dft", "known_error": "On 20 ferromagnetic metals in our tests, given their measured structures and orders, it had the measured easy direction for 16 and the anisotropy constant within a factor of two for 10, but another order can reverse its sign. r²SCAN has no unique form for spins that can tilt. On 60 random magnets with small cells, in the DFT code but with smearing, older PAW data and coarser k-meshes, the spin–orbit part in its multicollinear form, which we trust less, differed from the projected form's by a median of 21%, and had the other sign for 6."}, "notes": ["In the calculated order, spins are opposed in all of the Mn–V2 pairs at 2.54 Å and in all of the Fe–V2 pairs at 2.54 Å. An element's sites are numbered as they come in the structure. The real crystal's pattern can be another.", "The anisotropy is for 0 K, and includes the dipolar energy. We haven't tested the orbital moments against measurements.", "The remaining notes are on the crystal's structure and ground state.", "r²SCAN puts the magnetic metals Cr, Fe and Co too low in energy beside many of their compounds, so one that has been made can seem unstable, most of all where that element is among its competing phases.", "r²SCAN can give a metal moments that are too large, or that the real one lacks, and can choose the wrong order."], "caution": "Some of these results are doubtful; see the notes after them.", "values": {"anisotropy_constant_MJ_per_m3": 0.014, "anisotropy_energy_meV_per_magnetic_atom": 0.0011, "easy_axis": "[−0.03 0 1]", "hard_axis": "b", "direction_is_clear_of_the_k_point_error": false, "orbital_moments_μB": {"spins along [−0.03 0 1]": {"V1": -0.018, "V2": -0.018, "Mn": 0.007, "Fe": 0.037}, "spins along [1 0 0.56]": {"V1": -0.018, "V2": -0.017, "Mn": 0.009, "Fe": 0.037}}}, "structure": {"cell": {"a": 9.332, "b": 2.938, "c": 5.901, "beta": 108.44}, "sites": [["V", "4i", 0.3355, 0, 0.6681], ["V", "4i", 0.3364, 0, 0.1678], ["Mn", "2a", 0, 0, 0], ["Fe", "2c", 0, 0, 0.5]], "relaxed_in": "r²SCAN", "starting_structure": "a calculated one from the Alexandria database"}, "ground_state": {"method": "r²SCAN", "program": "dft", "energy_above_hull_meV_per_atom": 14, "magnetic_order": "antiferromagnetic"}, "notes_on_the_results": {"notes": ["Spin–orbit coupling is added to the collinear state by second variation. In r²SCAN the spin moments within atomic spheres are V1 ±1.19, V2 ±1.16, Mn ±2.14, Fe ±2.16 μB. The magnetic atoms are taken to be those of V1, V2, Mn and Fe.", "The easiest direction comes out as [−0.03 0 1]. Spins along [1 0 0.56] cost 0.0011 meV per magnetic atom more, and along b, the hardest, 0.0050. The barrier between the first two is K = 0.0141 MJ/m³, to within about 0.0124 from the k-points and how they are summed. K is too near its error, so which direction is easier isn't settled.", "In meV per magnetic atom, the energy along [1 0 0.56] less that along [−0.03 0 1] is made of −0.0006 from spin–orbit coupling in second variation with smearing, +0.0007 from removing the smearing and +0.0011 from the dipolar fields between the atoms (without a sample's shape). Half the change in each element's spin–orbit energy is V −0.0033, Mn −0.0002, Fe +0.0028. That splits what two elements cause together equally between them, and would add up to the first part if second order were exact. The shares leave out what removing the smearing adds, so they are at best a rough guide to which element causes the anisotropy.", "Orbital moments are means over a site's atoms, projected on orthogonalised (Löwdin) atomic orbitals, in second variation, and positive where parallel to the atom's spin.", "The elements' parts nearly cancel, so second variation may be far off a self-consistent result.", "The dipolar part is summed over the spin density of the run without spin–orbit coupling. It leaves out each atom's field on itself, taking an atom to be all the points that lie nearest to it. With touching spheres as the atoms, it would be +0.0007 meV per magnetic atom, in place of +0.0011.", "In its projected form, r²SCAN sees the spin density only along the direction that is being tested, so a tilt of the spins away from that direction has no exchange field. Symmetry lets the spins cant when they lie along some of these directions. The projected form leaves out the energy of that canting, which can exceed the whole anisotropy, and reverse its sign.", "The finest k-mesh has 2,400 points. The directions' energies are summed on it by tetrahedra, which have no smearing but converge more slowly with the k-mesh. The density, the spin and orbital moments and the elements' shares have a Gaussian smearing of 0.1 eV. The PAW data and the cutoff, of 561 eV, are the defaults of the DFT code."]}, "run_times": {"this_property": ["r²SCAN single point (12 atoms, 300 k-points, spin-polarised): 37 s on 8 vCPUs (Intel Xeon).", "NumPy and SciPy, dipolar sum over the spin density: 7 s on 8 vCPUs (Intel Xeon).", "r²SCAN single point with force-theorem magnetic anisotropy, continued from the converged state (12 atoms, 300 k-points, 2,400-point k-mesh for the non-self-consistent bands, spin-polarised): 14 min on 8 vCPUs (Intel Xeon).", "Together these used 2.0 vCPU-hours."]}}